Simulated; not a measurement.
{"formula": "HoMnO3", "space_group": "P6_3cm", "property": "relaxed structure and ground state", "method": {"name": "rev-vdW-DF2", "program": "VASP 6.6.1", "in_general": "The crystal is relaxed with density functional theory in VASP, a plane-wave PAW code, using rev-vdW-DF2, a nonlocal van der Waals functional, with spin. DFT starts from a learned potential's guess (PET-MAD or PET-OMat) where that lies near the starting structure, and from the starting structure too where the guess goes far. A few collinear magnetic orders are tried wherever a moment survives, and the relaxation keeps the starting symmetry unless such an order lowers it. All this is at 0 K, for perfectly ordered crystals, without zero-point energy, spin–orbit coupling or a Hubbard U. VASP gives the energies, forces and stresses, and our own optimiser moves the atoms and the cell, with the stress corrected for the finite cutoff.", "caveats": ["Holding 4f in the core can leave false steps in formation energy against La and Lu, which keep it in the valence. We haven't measured them in rev-vdW-DF2. A frozen 4f shell overstates the lanthanides' contraction. In our r²SCAN tests against measured cells, insulators' volumes were typically 2% too large with Pr or Nd and 1 to 2% too small with Dy to Tm, against 0.5% too large with Y, La or Lu.", "This functional's exchange is a GGA's, which makes a magnetic insulator's gap far too narrow, or closes it. In our test rev-vdW-DF2 gave NiCl₂ 1.0 eV, where HSE06 gave 4.2.", "Our PAW files hold the 4f electrons of Ho in the core, as those of a trivalent ion, so its 4f moments and levels are left out unless a method treats that shell by name."]}, "notes": ["Ho is calculated as trivalent, with its 4f electrons held in the core, so their moment and levels are left out.", "Holding 4f in the core can leave false steps in formation energy against La and Lu, which keep it in the valence. We haven't measured them in rev-vdW-DF2. A frozen 4f shell overstates the lanthanides' contraction. In our r²SCAN tests against measured cells, insulators' volumes were typically 2% too large with Pr or Nd and 1 to 2% too small with Dy to Tm, against 0.5% too large with Y, La or Lu.", "This functional's exchange is a GGA's, which makes a magnetic insulator's gap far too narrow, or closes it. In our test rev-vdW-DF2 gave NiCl₂ 1.0 eV, where HSE06 gave 4.2."], "structure": {"cell": {"a": 6.072, "c": 11.463}, "sites": [["Ho", "2a", 0, 0, 0], ["Ho", "4b", "1/3", "2/3", 0.0481], ["Mn", "6c", 0.3338, 0, 0.2777], ["O", "2a", 0, 0, 0.3005], ["O", "4b", "1/3", "2/3", 0.258], ["O", "6c", 0.3038, 0, 0.1147], ["O", "6c", 0.362, 0, 0.4404]], "relaxed_in": "rev-vdW-DF2", "starting_structure": "a measured one from the Crystallography Open Database", "before_relaxation": {"space_group": "P6_3cm", "cell": {"a": 6.141, "c": 11.412}, "sites": [["Ho", "2a", 0, 0, 0], ["Ho", "4b", "1/3", "2/3", 0.0425], ["Mn", "6c", 0.3224, 0, 0.2731], ["O", "2a", 0, 0, 0.2968], ["O", "4b", "1/3", "2/3", 0.2561], ["O", "6c", 0.3054, 0, 0.1131], ["O", "6c", 0.3567, 0, 0.4405]]}}, "values": {"volume_Å3_per_atom": 12.2, "density_g_per_cm3": 7.29, "formation_energy_eV_per_atom": -2.855, "band_gap_eV": 0.59, "least_direct_gap_eV": 0.61, "magnetic_order_without_4f_moments": "antiferromagnetic", "net_spin_moment_without_4f_moments_μB_per_formula_unit": 0.0, "largest_atomic_spin_moment_without_4f_moments_μB": 3.03}, "measured": ["Measured at an unlisted temperature: a = 6.141 Å and c = 11.412 Å (Muñoz et al., Chemistry of Materials 13, 1497, 2001; COD 4002323). The relaxed volume is 1.8% smaller. In the measured cell, the relaxed fractional coordinates put every atom within 0.08 Å of its measured place."], "notes_on_the_results": {"notes": ["Relaxed HoMnO₃: space group P6_3cm, 30 atoms in the primitive cell, 12.20 Å³ per atom, 7.29 g/cm³", "Neighbours: Ho1 and Ho2 have 7 O at 2.25 to 2.41 Å. Mn has 5 O (1 at 1.87, 1 at 1.88 and 3 at 2.04 Å) [MnO₅ trigonal bipyramid]. O1 and O2 have 3 Mn at 2.04 Å and 1 Ho at 2.29 to 2.41 Å. O3 and O4 have 1 Mn at 1.87 to 1.88 Å and 3 Ho at 2.25 to 2.30 Å. The shortest Ho–Mn distance is 3.26 Å, Mn–Mn 3.50 Å and Ho–Ho 3.51 Å.", "Formation energy: −2.855 eV per atom, from hcp Ho (space group P6_3/mmc), antiferromagnetic γ-Mn (space group I4/mmm, not its usual form) and O₂ molecules.", "Magnetism: undecided, since the lowest states are too close to rank with confidence. One has a net moment of 1.3 μB per formula unit, and the results here are for another, which is antiferromagnetic, with no net moment. Spins are opposed in 2/3 of the Mn–Mn pairs at 3.51 Å. The moments within atomic spheres, whose radii are about 0.4 of each atom's shortest bond and so grow with it, are Mn ±3.03 and ±2.92; O4 ±0.03 μB. Ho's 4f moment is left out, since its 4f electrons are held in the core.", "This is the lowest state found from 11 collinear starts. On the structure relaxed from parallel spins, rougher runs with fewer k-points give the states these energies in meV per Mn, by the share of Mn–Mn pairs that are opposed: this order (2/3 at 3.53 Å and 5/9 at 6.06 Å), −71; 2/3 at 3.53 Å and 4/9 at 6.06 Å, −71; 2/3 at 3.53 Å and 2/3 at 6.06 Å, −66; 4/9 at 3.53 Å and 7/9 at 6.06 Å, −44; parallel, 0. With each relaxed and with the full k-points, this state lies 77 meV per Mn below parallel spins. The list leaves out further states, from −37 up. In the list, the state at 0 is a metal.", "Band gap (rev-vdW-DF2): 0.59 eV, indirect, from a point near k = (0.33, 0, 0.5) to Γ. The least direct gap is 0.61 eV, at Γ. Here k is in the reciprocal axes of the conventional cell."]}, "run_times": {"this_calculation": ["The learned potential PET-OMat, first guess at the structure, which DFT may not use (30 atoms): 8 s on 4 vCPUs (AMD EPYC).", "VASP, rev-vdW-DF2 single point, 19 runs (spin-polarised): from 2.6 min (30 atoms, 18 k-points, light settings) to 37 min (60 atoms, 54 k-points) on 32 vCPUs, summing to 3.3 h.", "The learned potential PET-OMat, finite-difference Hessian to precondition DFT's relaxation, 4 runs: from 13 s (30 atoms) to 18 s (60 atoms) on 4 vCPUs (AMD EPYC), summing to 63 s.", "VASP, rev-vdW-DF2 relaxation, 4 runs (spin-polarised): from 12 min (30 atoms, 75 k-points, 3 steps) to 66 min (60 atoms, 16 k-points, 4 steps) on 32 vCPUs, summing to 2.0 h.", "VASP, rev-vdW-DF2 single point with band energies (30 atoms, 108 k-points, bands at 254 k-points, spin-polarised): 67 min on 32 vCPUs (Intel Xeon).", "Together these used 203 vCPU-hours."]}}